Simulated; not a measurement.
{"formula": "Pd5Bi2Sb2", "space_group": "C2/m", "property": "electric field gradients and quadrupole couplings", "method": {"name": "r²SCAN", "program": "our DFT code", "known_error": "In our tests on 74 crystals, 83 quadrupole couplings of various elements lay typically 10% from the measured ones, and within 25% four times in five, though small ones can be far off."}, "notes": ["The gradients are for atoms at rest. Vzz is the tensor's principal value of largest size. A coupling is the size of eQVzz/h, for the isotope's tabulated quadrupole moment Q (Stone, IAEA, INDC(NDS)-0833, 2021, and for Bi arXiv:2503.19488). A site's number counts its element's sites in the structure's order. The gradients are calculated with harder PAW data than usual, which can change the gradients at elements other than Bi by about a tenth.", "Spin–orbit coupling is left out, which can move the gradients at and beside Bi and Sb. In our tests it moved some heavy elements' by next to nothing, and Bi's in Bi₂Se₃ by over half."], "caution": "Some of these results are doubtful; see the notes after them.", "structure": {"cell": {"a": 14.669, "b": 3.42, "c": 8.104, "beta": 118.38}, "sites": [["Pd", "2a", 0, 0, 0], ["Pd", "4i", 0.1365, 0, 0.7389], ["Pd", "4i", 0.2158, 0, 0.3266], ["Bi", "4i", 0.4224, 0, 0.6042], ["Sb", "4i", 0.346, 0, 0.9737]], "relaxed_in": "r²SCAN", "starting_structure": "a calculated one from the Alexandria database"}, "values": {"sites": {"Pd1": {"Vzz_1e21_V_per_m2": -4.2, "asymmetry": 0.03, "isotope": "105Pd", "quadrupole_coupling_size_MHz": 67.1, "highest_NQR_line_MHz": 20.1}, "Pd2": {"Vzz_1e21_V_per_m2": 1.67, "asymmetry": 0.71, "isotope": "105Pd", "quadrupole_coupling_size_MHz": 26.7, "highest_NQR_line_MHz": 7.42}, "Pd3": {"Vzz_1e21_V_per_m2": -0.59, "asymmetry": 0.43, "isotope": "105Pd", "quadrupole_coupling_size_MHz": 9.35, "highest_NQR_line_MHz": 2.71}, "Bi": {"Vzz_1e21_V_per_m2": -16.2, "asymmetry": 0.01, "Vzz_axis": "at 13° to its shortest bond (to Pd)", "isotope": "209Bi", "quadrupole_coupling_size_MHz": 166, "highest_NQR_line_MHz": 27.6}, "Sb": {"Vzz_1e21_V_per_m2": -8.01, "asymmetry": 0.79, "isotope": "121Sb", "quadrupole_coupling_size_MHz": 105, "highest_NQR_line_MHz": 28.8}}}, "ground_state": {"method": "r²SCAN", "program": "our DFT code", "energy_above_hull_meV_per_atom": 134, "magnetic_order": "none"}, "notes_on_the_results": {"notes": ["By Löwdin's projections, Bi's p orbital along the axis of Vzz holds 1.07 electrons, and the two across it 1.01 each on average. These counts move charge from anions to cations, so they compare only between sites with like neighbours, and to about 0.03 electron. In our tests an imbalance of under 0.2 electron followed the gradient poorly.", "The gradient at Pd1, Pd2 and Pd3 is what is left of large parts that cancel. In our repeats of gradients over 0.3 × 10²¹ V/m² that passed our other checks, our DFT code's and VASP's sizes differed by over a quarter at 3 of 36 sites of Pd and 12 of 55 of Pt.", "At Pd1, Pd2, Pd3 and Sb, a coarser mesh of k-points may change the gradient by up to a quarter, or by 0.04 × 10²¹ V/m² where it is small.", "The remaining notes are on the crystal's structure and ground state.", "Started from a learned potential's guess instead, DFT relaxes the crystal into another form, with space group C2/m and 20.64 Å³ per atom, which is 36 meV per atom lower, and which the energy above the hull doesn't count."]}, "run_times": {"this_property": ["Our DFT code, r²SCAN single point with electric field gradients, 2 runs (9 atoms, 800 eV cutoff): 54 s (1,120 k-points) and 1.9 min (2,430 k-points) on 16 vCPUs (AMD EPYC).", "Our DFT code, r²SCAN single point (9 atoms, 540 k-points): 17 s on 16 vCPUs (AMD EPYC).", "Together these used 50 vCPU-minutes."]}}